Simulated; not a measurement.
{"formula": "PrMnGeO5", "space_group": "P-1", "property": "Bader charges", "method": {"name": "r²SCAN+U (U = 1.7 eV on Mn), with Bader's analysis of the density", "program": "our DFT code", "known_error": "In our tests on ten compounds of lanthanides with 4f in the core, our DFT code's charge on the lanthanide was 0.03 to 0.08 e higher than VASP's, and no other element's differed by more."}, "notes": ["Sites are numbered by element in the order of the structure's list, and are given only where an element's atoms differ by 0.05 e or more.", "A Bader charge is not an oxidation state: in a salt it's usually smaller, and in an alloy it also counts how the atoms share the space.", "Our own script averages the atoms' charges, and gives any maximum of the density on a bond between two like atoms of a non-metal or metalloid to those atoms.", "The remaining notes are on the crystal's structure and ground state.", "Pr is calculated as trivalent, with its 4f electrons held in the core, so their moment and levels are left out. Its PAW file is pslibrary's, regenerated with an added f projector that was set by agreement with VASP.", "Pr's filled 4f level can really lie above the anions' bands, and narrow the gap greatly.", "In our tests on oxides, the gap in r²SCAN with a U missed measured ones by 0.5 eV on average, and was about as often too wide as too narrow.", "r²SCAN+U can choose the wrong magnetic order, or give one to a crystal that really has none."], "values": {"mean_charges_e": {"Pr": 2.29, "Mn": 1.87, "Ge": 2.42, "O": -1.32}, "charges_of_unlike_sites_e": {"O1": -1.33, "O2": -1.22, "O3": -1.31, "O4": -1.35, "O5": -1.37}, "mean_basin_volumes_Å3": {"Pr": 16.7, "Mn": 8.1, "Ge": 7.8, "O": 13.6}}, "structure": {"cell": {"a": 5.68, "b": 5.749, "c": 6.968, "alpha": 106.29, "beta": 99.29, "gamma": 107.34}, "sites": [["Pr", "2i", 0.3498, 0.6898, 0.2202], ["Mn", "1a", 0, 0, 0], ["Mn", "1b", 0, 0, 0.5], ["Ge", "2i", 0.3033, 0.662, 0.7333], ["O", "2i", 0.0632, 0.6709, 0.8655], ["O", "2i", 0.0624, 0.9151, 0.238], ["O", "2i", 0.2675, 0.3497, 0.577], ["O", "2i", 0.3241, 0.8662, 0.5891], ["O", "2i", 0.4234, 0.258, 0.0621]], "relaxed_in": "r²SCAN+U (U = 1.7 eV on Mn)", "starting_structure": "a calculated one from the Materials Project"}, "ground_state": {"method": "r²SCAN+U", "program": "our DFT code", "energy_above_hull_meV_per_atom": 0, "magnetic_order_without_4f_moments": "antiferromagnetic"}, "run_times": {"this_property": ["Our DFT code, r²SCAN+U single point with Bader charges (32 atoms, 144 k-points, spin-polarised): 2.0 min on 16 vCPUs (AMD EPYC)."]}}